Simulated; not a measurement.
{"formula": "TaW2Mo", "space_group": "Imm2", "property": "relaxed structure and formation energy", "method": {"name": "r²SCAN", "program": "dft", "known_error": "On alloys and other crystals with few anions or none in our tests, it missed measured formation enthalpies by 0.05 eV per atom and volumes by 1.5% on average. Its competing phases and elements may have used any of our builds. Put on one zero, their energies agreed within 0.13 meV per atom in nine of ten, but about one magnetic run in fifty ended in another state."}, "notes": ["A learned potential took the relaxation's first steps, and DFT finished it. No distortion of lower symmetry was looked for, except any that an order of spins or orbitals brings, so the crystal may be unstable against one.", "The values with spin–orbit coupling rest on a further run, with no atom moved. All the others leave it out.", "The hull is built from a list of measured and predicted phases of these elements, in the same method. Most of those were relaxed by a learned potential and then loosely by DFT, which in a few left the potential's cell as it was.", "In our tests the cohesive energies of 22 transition metals missed by 0.4 eV per atom on average, and a compound carries its elements' errors in proportion.", "The states at the Fermi level are averaged over about 0.1 eV.", "A label such as W1 counts that element's sites, in the structure's order.", "The formation energy is relative to bcc Ta, bcc W and bcc Mo."], "values": {"formation_energy_eV_per_atom": -0.099, "energy_above_hull_meV_per_atom": 26, "cohesive_energy_eV_per_atom": 7.48, "band_gap_eV": 0.0, "states_at_fermi_level_per_eV_per_atom": 0.37, "unenhanced_sommerfeld_coefficient_mJ_per_K2_per_mol_of_atoms": 0.86, "density_g_per_cm3": 16.45, "volume_Å3_per_atom": 16.26, "magnetic_order": "none", "formation_energy_with_spin_orbit_eV_per_atom": -0.096, "band_gap_with_spin_orbit_eV": 0.0, "states_at_fermi_level_with_spin_orbit_per_eV_per_atom": 0.37, "dimensions_of_bonding": 3, "is_polar": true, "nearest_neighbours_Å": {"W–Mo": 2.74, "W–W": 2.74, "Ta–W": 2.77}, "neighbours": {"Ta": "8 W (4 at 2.77, 2 at 2.80 and 2 at 3.16 Å), 4 Mo (2 at 2.78 and 2 at 3.18 Å) and 2 Ta at 3.19 Å", "W1": "4 Mo (2 at 2.74 and 2 at 3.22 Å), 6 W (2 at 2.74, 2 at 3.19 and 2 at 3.21 Å) and 4 Ta at 2.77 Å", "W2": "6 W (2 at 2.74, 2 at 3.19 and 2 at 3.21 Å), 4 Mo at 2.77 Å and 4 Ta (2 at 2.80 and 2 at 3.16 Å)", "Mo": "8 W (2 at 2.74, 4 at 2.77 and 2 at 3.22 Å), 4 Ta (2 at 2.78 and 2 at 3.18 Å) and 2 Mo at 3.19 Å"}, "lowest_mixture_of_other_formulas": [{"formula": "TaW5", "space_group": "Cmmm", "share_of_atoms": 0.387, "formation_energy_eV_per_atom": -0.076, "structure_is_from": "Alexandria"}, {"formula": "Ta3W2Mo3", "space_group": "Immm", "share_of_atoms": 0.323, "formation_energy_eV_per_atom": -0.181, "structure_is_by_analogy": true}, {"formula": "Ta2W3Mo4", "space_group": "P-3m1", "share_of_atoms": 0.29, "formation_energy_eV_per_atom": -0.131, "structure_is_from": "Alexandria"}], "energy_above_that_mixture_meV_per_atom": 26}, "structure": {"cell": {"a": 3.192, "b": 4.52, "c": 9.018}, "sites": [["Ta", "2a", 0, 0, 0], ["W", "2a", 0, 0, 0.4984], ["W", "2b", 0, 0.5, 0.2453], ["Mo", "2b", 0, 0.5, 0.752]], "relaxed_in": "r²SCAN", "before_relaxation": {"source": "a calculated one from the Alexandria database", "space_group": "Imm2", "cell": {"a": 3.207, "b": 4.542, "c": 9.052}, "sites": [["Ta", "2a", 0, 0, 0], ["W", "2a", 0, 0, 0.4987], ["W", "2b", 0, 0.5, 0.2459], ["Mo", "2b", 0, 0.5, 0.7518]]}}, "notes_on_the_results": {"notes": ["Another structure of this formula, one from Alexandria in space group Immm, lies 21 meV per atom below the crystal. That structure has a formation energy of −0.120 eV per atom and 16.2 Å³ per atom, and is listed with 4 atoms in its primitive cell. On its own mesh of k-points, that structure's gap is zero in r²SCAN.", "No lower state came from starting with parallel or opposed spins."]}, "run_times": {"relaxation_and_ground_state": ["The learned potential PET-MAD, first guess at the structure, which DFT may not use (4 atoms): 9 s on 4 vCPUs (Intel Xeon).", "r²SCAN single point, 10 runs: from 10 s (4 atoms, 576 k-points, light settings) to 42 s (8 atoms, 256 k-points, spin-polarised, light settings) on 4 vCPUs (Intel Xeon), summing to 3.6 min.", "r²SCAN single point (8 atoms, 288 k-points, spin-polarised, light settings): 16 s on 16 vCPUs (Intel Xeon).", "r²SCAN relaxation (4 atoms, 512 k-points, 6 steps): 26 s on 4 vCPUs (Intel Xeon).", "r²SCAN relaxation (4 atoms, 3,456 k-points, 7 steps): 34 s on 16 vCPUs (Intel Xeon).", "r²SCAN single point with band energies (4 atoms, 648 k-points, bands at 520 k-points): 36 s on 4 vCPUs (Intel Xeon).", "r²SCAN single point with density of states (4 atoms, 3,087 k-points): 23 s on 16 vCPUs (Intel Xeon).", "r²SCAN+SOC single point with density of states (4 atoms, 3,087 k-points): 49 s on 16 vCPUs (Intel Xeon).", "Together these used 52 vCPU-minutes."]}}